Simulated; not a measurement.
{"formula": "Zn2SiO5", "space_group": "Imm2", "property": "a calculation that gave no result", "of": {"calculation": "a switching path"}, "method": {"name": "a switching path, for the crystal as relaxed in r²SCAN", "program": "The DFT code for the ground state"}, "notes": ["The remaining notes are on the crystal's structure and ground state.", "The gap in r²SCAN is typically 20 to 30% too narrow, by our tests."], "structure": {"cell": {"a": 7.685, "b": 11.145, "c": 5.067}, "sites": [["Zn", "8e", 0.2239, 0.1546, 0], ["Si", "4d", 0, 0.1375, 0.4896], ["O", "2a", 0, 0, 0.379], ["O", "2b", 0, 0.5, 0.3185], ["O", "4c", 0.3478, 0, 0.9862], ["O", "4d", 0, 0.1441, 0.8091], ["O", "8e", 0.1731, 0.1994, 0.3671]], "relaxed_in": "r²SCAN", "starting_structure": "a calculated one from the Alexandria database"}, "ground_state": {"method": "r²SCAN", "program": "dft", "energy_above_hull_meV_per_atom": 116, "magnetic_order": "none"}, "notes_on_the_results": {"notes": ["The polarisation would be the change from a reference, a non-polar structure halfway to the reversed crystal, and each near one that DFT was given couldn't be relaxed, or changed too far as it relaxed. The search went on to far references, which take a large shear, or a shift of over 1.2 Å for some atom or 0.56 Å as a root mean square, but any that DFT was given couldn't be relaxed, or changed too far as it relaxed. Of five far references that were found, DFT was given only the nearest two."]}, "run_times": {"this_calculation": ["r²SCAN relaxation (16 atoms, 45 k-points, 14 steps): 28 s on 4 vCPUs (AMD EPYC).", "r²SCAN relaxation, 6 runs (16 atoms): from 17 s (96 k-points, 9 steps) to 41 s (245 k-points, 9 steps) on 16 vCPUs (AMD EPYC), summing to 2.7 min.", "r²SCAN single point, 2 runs (16 atoms): 12 s (224 k-points) and 14 s (576 k-points) on 16 vCPUs (AMD EPYC).", "The learned potential PET-OMat, screening of polarisation-switching paths (16 atoms, 5 paths): 61 s on 4 vCPUs (AMD EPYC).", "Together these used 56 vCPU-minutes."]}}